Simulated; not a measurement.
{"material": "amorphous Hf₀.₈Y₀.₂O₁.₉ on Si", "family": "amorphous insulators on silicon, germanium and other cubic channels", "design": {"channel": "Si", "host": "Hf", "guest": "Y", "share": 0.2, "nitrogen": 0}, "what": "one cell of amorphous Hf₀.₈Y₀.₂O₁.₉", "formula": "Hf24Y6O57", "method": "Quenched from the melt with the learned potential PET-MAD, which also gave the vibrations, and relaxed with its cell in r²SCAN (our DFT code). The gap with vibrations is from one snapshot, so its difference from the gap at rest is noisy. A gap is at Γ. It passes over one filled level for every 20 anions, and up to as many empty ones that are spread over fewer than ten atoms. The optical permittivity is from r²SCAN in VASP.", "check_against_measurements": {"summary": "This method failed its check, against internal photoemission from one group on 12 channels and photoemission from seven groups on silicon. Between channels, a change in the insulator's conduction edge over the channel's valence edge was 0.68 eV off (root mean square), where 0.5 was allowed and predicting no change gives 0.70. A change of insulator was 0.69 eV off for electrons, against 0.64, and 0.87 for holes, against 0.92. Without silica, both were about twice as far off as predicting no change. Against internal photoemission, the conduction edges of insulators other than silica lay 0.5 eV too low on silicon, on average, and 0.5 eV too high on germanium. Barriers for holes were 0.7 eV too high on average, and Al₂O₃'s and HfO₂'s on silicon 0.9 to 2.3 eV too high. Nine of the alloy channels weren't compared, SiGe among them. The channel's gap, which the barrier for electrons subtracts, is unchecked, as are the density, the permittivity and the bonds.", "properties": {}}, "caveats": ["By our own rule, a cell is partly crystallised if its cations' strongest Bragg peak is over half a perfect crystal's. Glassy ones have 0.15 to 0.4 of it, and some lie between.", "The hybrid's gaps of these glasses can miss those of real films by about 2 eV either way. Silica's is 9.9 eV against a measured 8.9 (Afanas'ev and Stesmans, 2000)."], "quench_ps": 13.8, "partly_crystallised": true, "density_g_cm3": 7.995, "optical_permittivity_zz": 3.971, "gap_ev": {"r2scan": 4.465, "hse06": 5.541, "dielectric_dependent_pbe0": 6.314, "dielectric_dependent_pbe0_with_vibrations": 6.134}, "cations": {"Hf": {"anions_around": 6.5, "median_bond_angstrom": 2.121}, "Y": {"anions_around": 7.0, "median_bond_angstrom": 2.359}}, "largest_force_left_ev_angstrom": 0.023, "structure_from_learned_potential": {"lattice_angstrom": [[10.636, 0.0, 0.0], [0.0, 10.636, 0.0], [0.0, 0.0, 10.636]], "sites_fractional": [["Hf", 0.5093, 0.167, 0.7925], ["O", 0.4412, 0.6557, 0.3405], ["O", 0.3438, 0.0669, 0.0848], ["Hf", 0.5556, 0.8284, 0.3255], ["O", 0.5084, 0.2279, 0.0131], ["O", 0.4073, 0.5951, 0.755], ["O", 0.2221, 0.7069, 0.9199], ["O", 0.6083, 0.9058, 0.1616], ["Hf", 0.2728, 0.0506, 0.2659], ["O", 0.8951, 0.4808, 0.1207], ["O", 0.9991, 0.7159, 0.3829], ["Y", 0.2533, 0.7383, 0.3962], ["Hf", 0.984, 0.8778, 0.2674], ["O", 0.644, 0.4474, 0.0963], ["Y", 0.5404, 0.1778, 0.4498], ["O", 0.899, 0.2464, 0.0282], ["O", 0.6292, 0.742, 0.4846], ["Hf", 0.9931, 0.4129, 0.9543], ["Hf", 0.7539, 0.0399, 0.2575], ["O", 0.8981, 0.5098, 0.3673], ["Hf", 0.2782, 0.3321, 0.3674], ["Hf", 0.2577, 0.7111, 0.7196], ["O", 0.8938, 0.9814, 0.1234], ["O", 0.1284, 0.264, 0.9491], ["O", 0.1279, 0.9614, 0.1692], ["Hf", 0.7895, 0.6715, 0.4105], ["O", 0.1542, 0.4791, 0.3584], ["O", 0.1208, 0.4865, 0.0772], ["O", 0.8522, 0.8508, 0.8207], ["Hf", 0.5135, 0.5354, 0.8944], ["O", 0.8627, 0.7, 0.5957], ["O", 0.1109, 0.8368, 0.7343], ["Hf", 0.728, 0.3771, 0.721], ["O", 0.3326, 0.2105, 0.8432], ["O", 0.5325, 0.0008, 0.8735], ["Y", 0.8899, 0.052, 0.7816], ["O", 0.6511, 0.5574, 0.7099], ["Hf", 0.0121, 0.8164, 0.5748], ["O", 0.1148, 0.9116, 0.435], ["O", 0.7238, 0.1905, 0.8155], ["O", 0.0731, 0.4279, 0.7747], ["Hf", 0.525, 0.0341, 0.0511], ["Hf", 0.7926, 0.3578, 0.4315], ["O", 0.8002, 0.8501, 0.3322], ["O", 0.9357, 0.7239, 0.138], ["Hf", 0.7991, 0.6773, 0.7819], ["O", 0.9658, 0.282, 0.4595], ["O", 0.3741, 0.8979, 0.3204], ["Hf", 0.2782, 0.5941, 0.0609], ["O", 0.6736, 0.6632, 0.234], ["O", 0.6125, 0.9997, 0.3871], ["O", 0.8572, 0.4438, 0.6093], ["O", 0.5651, 0.3636, 0.8334], ["O", 0.9217, 0.9801, 0.5897], ["O", 0.188, 0.6871, 0.2033], ["O", 0.3554, 0.4158, 0.1904], ["O", 0.0374, 0.0191, 0.9188], ["Y", 0.0514, 0.4661, 0.5496], ["Hf", 0.7028, 0.2871, 0.0019], ["O", 0.4644, 0.6166, 0.0741], ["O", 0.3437, 0.4448, 0.9474], ["Hf", 0.1827, 0.2766, 0.7468], ["Hf", 0.5206, 0.5092, 0.2503], ["O", 0.9334, 0.0598, 0.3367], ["O", 0.661, 0.5046, 0.4068], ["Hf", 0.0332, 0.1124, 0.4909], ["Hf", 0.7723, 0.6147, 0.0817], ["O", 0.8073, 0.4185, 0.8897], ["O", 0.4029, 0.1887, 0.2989], ["Hf", 0.0319, 0.5657, 0.2344], ["O", 0.7203, 0.2225, 0.3249], ["O", 0.3647, 0.7546, 0.5747], ["O", 0.2019, 0.1511, 0.418], ["O", 0.9322, 0.624, 0.8993], ["O", 0.6705, 0.6602, 0.9275], ["Y", 0.5067, 0.5911, 0.5523], ["O", 0.6923, 0.1231, 0.0967], ["O", 0.1774, 0.2172, 0.1799], ["O", 0.1429, 0.6516, 0.5829], ["Hf", 0.3137, 0.2732, 0.0407], ["Y", 0.0323, 0.8123, 0.9448], ["Hf", 0.0342, 0.1173, 0.0746], ["O", 0.4406, 0.4123, 0.4223], ["O", 0.2238, 0.3481, 0.5738], ["O", 0.4615, 0.1319, 0.6254], ["O", 0.6736, 0.2864, 0.5668], ["O", 0.0521, 0.1612, 0.6843]]}, "structure_after_r2scan": {"lattice_angstrom": [[10.776, -0.003, 0.068], [-0.003, 10.624, -0.191], [0.068, -0.191, 10.397]], "sites_fractional": [["Hf", 0.5109, 0.1674, 0.784], ["O", 0.4432, 0.6585, 0.346], ["O", 0.351, 0.0603, 0.0789], ["Hf", 0.5577, 0.8289, 0.3213], ["O", 0.5157, 0.2222, 0.0106], ["O", 0.4012, 0.6, 0.7583], ["O", 0.2104, 0.7081, 0.9264], ["O", 0.608, 0.8983, 0.1519], ["Hf", 0.2786, 0.0466, 0.2617], ["O", 0.8953, 0.4701, 0.1261], ["O", 0.9947, 0.7168, 0.3893], ["Y", 0.2584, 0.7455, 0.4031], ["Hf", 0.9888, 0.8711, 0.2676], ["O", 0.6407, 0.4455, 0.0962], ["Y", 0.5455, 0.1851, 0.4408], ["O", 0.9013, 0.2323, 0.0205], ["O", 0.6288, 0.7495, 0.486], ["Hf", 0.9943, 0.3994, 0.9587], ["Hf", 0.7604, 0.0338, 0.2489], ["O", 0.8994, 0.5112, 0.376], ["Hf", 0.2801, 0.3316, 0.3707], ["Hf", 0.2516, 0.7155, 0.7257], ["O", 0.9022, 0.9622, 0.1119], ["O", 0.1313, 0.2607, 0.9517], ["O", 0.1318, 0.957, 0.1665], ["Hf", 0.7867, 0.6746, 0.4098], ["O", 0.151, 0.4703, 0.3587], ["O", 0.1177, 0.4849, 0.0768], ["O", 0.8429, 0.8706, 0.8262], ["Hf", 0.5066, 0.5349, 0.8936], ["O", 0.8566, 0.7065, 0.6004], ["O", 0.1024, 0.8367, 0.7412], ["Hf", 0.7253, 0.3844, 0.7247], ["O", 0.3358, 0.2033, 0.8427], ["O", 0.5351, 0.9973, 0.857], ["Y", 0.8948, 0.0653, 0.7892], ["O", 0.6464, 0.5617, 0.7111], ["Hf", 0.0076, 0.8178, 0.5784], ["O", 0.1131, 0.9129, 0.4371], ["O", 0.721, 0.1962, 0.8166], ["O", 0.0747, 0.4291, 0.7816], ["Hf", 0.53, 0.026, 0.0401], ["Hf", 0.7963, 0.3586, 0.4306], ["O", 0.8058, 0.8531, 0.3321], ["O", 0.9382, 0.7132, 0.1431], ["Hf", 0.7797, 0.7006, 0.7858], ["O", 0.9657, 0.2806, 0.4593], ["O", 0.3778, 0.8984, 0.321], ["Hf", 0.2704, 0.5939, 0.0598], ["O", 0.6768, 0.6638, 0.2315], ["O", 0.6175, 0.0036, 0.379], ["O", 0.858, 0.445, 0.6154], ["O", 0.5543, 0.3649, 0.8201], ["O", 0.923, 0.9857, 0.591], ["O", 0.1857, 0.6847, 0.2133], ["O", 0.3571, 0.4114, 0.1903], ["O", 0.046, 0.0219, 0.9172], ["Y", 0.0505, 0.4654, 0.5561], ["Hf", 0.7064, 0.2792, 0.0073], ["O", 0.4546, 0.6147, 0.0781], ["O", 0.338, 0.4399, 0.9434], ["Hf", 0.1916, 0.2806, 0.7498], ["Hf", 0.5193, 0.509, 0.2495], ["O", 0.9404, 0.0626, 0.3233], ["O", 0.663, 0.5057, 0.4064], ["Hf", 0.0353, 0.1122, 0.4891], ["Hf", 0.7762, 0.6033, 0.0732], ["O", 0.8059, 0.4171, 0.9002], ["O", 0.4042, 0.1884, 0.2948], ["Hf", 0.0308, 0.5617, 0.2412], ["O", 0.7289, 0.2229, 0.3126], ["O", 0.3631, 0.7641, 0.5853], ["O", 0.203, 0.1501, 0.4169], ["O", 0.9055, 0.6396, 0.9011], ["O", 0.6587, 0.6617, 0.9349], ["Y", 0.5057, 0.5974, 0.5545], ["O", 0.6989, 0.1077, 0.0838], ["O", 0.1839, 0.2129, 0.1796], ["O", 0.1436, 0.6536, 0.5816], ["Hf", 0.3201, 0.2685, 0.0417], ["Y", 0.0187, 0.8202, 0.9517], ["Hf", 0.0393, 0.1134, 0.0808], ["O", 0.4432, 0.415, 0.4233], ["O", 0.2276, 0.3536, 0.5757], ["O", 0.4577, 0.1392, 0.6132], ["O", 0.6801, 0.2846, 0.5659], ["O", 0.0604, 0.1674, 0.6845]]}, "run_times": ["r²SCAN and HSE06 on the channel's crystal in our DFT code (8 atoms): 26 s on 16 vCPUs (Intel Xeon).", "melt, quench and vibrations of the glass with PET-MAD, 6 runs (87 atoms): 1,227 to 1,283 s each on 4 vCPUs (AMD EPYC).", "r²SCAN relaxation of the glass in our DFT code, 6 runs (87 atoms): 89 to 566 s each on 16 vCPUs (AMD EPYC, Intel Xeon).", "levels of the glass in our DFT code, once with HSE06 and twice with dielectric-dependent PBE0, 6 runs (87 atoms): 328 to 394 s each on 16 vCPUs (AMD EPYC).", "melt and quench of the insulator on the channel with PET-MAD, 10 runs (220 atoms): 1,067 to 1,409 s each on 16 vCPUs (AMD EPYC).", "r²SCAN relaxation of the stack in our DFT code, 10 runs (220 atoms): 139 to 474 s each on 16 vCPUs (AMD EPYC, Intel Xeon)."]}